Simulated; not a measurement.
{"formula": "ZnGeP2", "space_group": "I-42d", "property": "surface energy and band edges", "of": {"face": "(0 0 1)", "termination": "half a plane of P, with ZnGe at 1.34 Å beneath it as cut"}, "method": {"name": "r²SCAN on a slab, with HSE06 for the band edges that are marked so", "program": "dft", "known_error": "In our tests on ten faces, ionisation energies were on average 0.4 eV off in HSE06 and 0.8 in r²SCAN, and up to 1.1 and 1.7 too low (MgO), and seven faces' affinities 0.3 and 0.4 eV off on average, and up to 0.9 and 1.2; the surface energy is untested."}, "notes": ["The band edges are the crystal's own, and leave out the face's states in the gap.", "The cut leaves half of one plane on each side, and a face that ends in a whole plane can have very different values.", "The cut breaks 6.7 Ge–P (2.33 Å) and 6.7 Zn–P (2.36 Å) bonds per nm², for the two new faces together.", "The slab is bare and stoichiometric. A learned potential (PET-OMat) chose its cut and starting positions, from which r²SCAN relaxed it, with its middle held. A reconstruction may have been missed.", "The remaining notes are on the crystal's structure and ground state.", "The gap in r²SCAN is typically 20 to 30% too narrow, by our tests."], "caution": "The crystal's structure or ground state is in some doubt; see the notes after the results.", "structure": {"cell": {"a": 5.447, "c": 10.73}, "sites": [["Zn", "4a", 0, 0, 0], ["Ge", "4b", 0, 0, 0.5], ["P", "8d", 0.2542, 0.25, 0.125]], "relaxed_in": "r²SCAN", "starting_structure": "a measured one from the Crystallography Open Database", "slab": {"atoms": 64, "thickness_A": 21.5, "surface_cell": {"a": 5.45, "b": 10.89, "gamma": 90.0}}}, "values": {"surface_energy_J_per_m2": 1.0, "ionisation_energy_eV": 5.55, "electron_affinity_eV": 4.12, "ionisation_energy_hse06_eV": 5.81, "electron_affinity_hse06_eV": 3.93, "gap_at_face_eV": 0.79, "empty_surface_states_below_conduction_bottom_eV": 0.64, "tensile_surface_stress_averaged_over_directions_N_per_m": 1.1, "outer_atoms_move_out_from_slab_middle_A": {"P": 0.06}}, "measured": ["Measured on ZnGeP2 (I-42d): electron affinity 3.58 eV."], "ground_state": {"method": "r²SCAN", "program": "dft", "energy_above_hull_meV_per_atom": 0, "magnetic_order": "none"}, "notes_on_the_results": {"notes": ["Relaxing forms new P–P bonds of 2.25 Å.", "The remaining notes are on the crystal's structure and ground state.", "Learned potentials relaxed some other structures of this formula and put them higher, and DFT didn't calculate them, so one may still be lower."]}, "run_times": {"this_property": ["The learned potential PET-OMat, first guess at the structure, which DFT may not use (8 atoms): 9 s on 4 vCPUs (Intel Xeon).", "The learned potential PET-OMat, screening and relaxations of candidate slabs, 3 runs (at most 128 atoms): from 64 s (1 face) to 6.1 min (13 faces) on 16 vCPUs (AMD EPYC), summing to 8.4 min.", "r²SCAN relaxation in a fixed cell, 11 runs (cell with vacuum): from 40 s (24 atoms, 9 k-points, 3 steps) to 26 min (80 atoms, 12 k-points, 6 steps) on 16 vCPUs, summing to 76 min.", "r²SCAN single point, 10 runs: from 10 s (8 atoms, 80 k-points) to 2.3 min (8 atoms, 1,260 k-points) on 4 vCPUs, summing to 7.5 min.", "r²SCAN single point, 21 runs: from 20 s (24 atoms, 16 k-points, cell with vacuum) to 50 min (80 atoms, 54 k-points, cell with vacuum) on 16 vCPUs, summing to 1.8 h.", "r²SCAN single point with band energies, 4 runs (cell with vacuum): from 3.3 min (40 atoms, 16 k-points, bands at 20 k-points) to 17 min (80 atoms, 8 k-points, bands at 18 k-points) on 16 vCPUs, summing to 41 min.", "r²SCAN single point with band energies, 2 runs (8 atoms, bands at 1 k-point): 6 s (75 k-points) and 7 s (5×5×5 k-mesh) on 4 vCPUs (Intel Xeon).", "HSE06 single point with band energies (8 atoms, 5×5×5 k-mesh, bands at 3 k-points): 1.7 min on 16 vCPUs (Intel Xeon).", "HSE06 single point, 5 runs (cell with vacuum): from 2.0 min (24 atoms, 4 k-points) to 25 min (48 atoms, 6 k-points) on 16 vCPUs, summing to 69 min.", "Together these used 81 vCPU-hours.", "These runs were for 6 cuts of its faces together."]}}